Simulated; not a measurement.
{"formula": "MnIr5", "space_group": "Amm2", "property": "Mössbauer parameters", "of": {"nucleus": "193Ir"}, "method": {"name": "r²SCAN", "program": "dft", "known_error": "These runs use the DFT code's usual PAW data, as the ground state did."}, "notes": ["The hyperfine field rests on the calculated magnetic order, leaves out its orbital and dipolar parts, which can be as large, and isn't given as a value. It has hardly been tested at this nucleus, and may be several times off.", "Spin–orbit coupling is left out, which can move the gradients at and beside Ir. In our tests it moved some heavy elements' by next to nothing, and Bi's in Bi₂Se₃ by over half.", "The gradients are those of the magnetic state, whose order, uneven filling of the orbitals or slight distortion can give a site a gradient or an asymmetry that the structure's symmetry forbids.", "The line was fitted to shifts from −2.26 to +0.26 mm/s, so one outside that range may be further off.", "The remaining notes are on the crystal's structure and ground state.", "r²SCAN can give a metal moments that are too large, or that the real one lacks, and can choose the wrong order."], "caution": "Some of these results are doubtful; see the notes after them.", "structure": {"cell": {"a": 4.37, "b": 2.732, "c": 14.127}, "sites": [["Mn", "2a", 0, 0, 0], ["Ir", "2a", 0, 0, 0.3354], ["Ir", "2a", 0, 0, 0.6638], ["Ir", "2b", 0.5, 0, 0.1106], ["Ir", "2b", 0.5, 0, 0.4466], ["Ir", "2b", 0.5, 0, 0.78]], "relaxed_in": "r²SCAN", "starting_structure": "a calculated one from the Alexandria database"}, "values": {"sites": {"Ir1": {"isomer_shift_mm_per_s": 0.2, "quadrupole_splitting_mm_per_s": -0.38, "Vzz_1e21_V_per_m2": -2.27, "asymmetry": 0.78, "Vzz_axis": "along b (towards a neighbouring Ir)", "contact_hyperfine_field_T": null}, "Ir2": {"isomer_shift_mm_per_s": 0.08, "quadrupole_splitting_mm_per_s": -0.31, "Vzz_1e21_V_per_m2": -1.99, "asymmetry": 0.28, "Vzz_axis": "at 20° to its shortest bond (to Mn)", "contact_hyperfine_field_T": null}, "Ir3": {"isomer_shift_mm_per_s": 0.23, "quadrupole_splitting_mm_per_s": null, "contact_hyperfine_field_T": null}, "Ir4": {"isomer_shift_mm_per_s": 0.27, "quadrupole_splitting_mm_per_s": 0.26, "Vzz_1e21_V_per_m2": 1.57, "asymmetry": 0.69, "Vzz_axis": "along c", "contact_hyperfine_field_T": null}, "Ir5": {"isomer_shift_mm_per_s": 0.07, "quadrupole_splitting_mm_per_s": -0.4, "Vzz_1e21_V_per_m2": -2.52, "asymmetry": 0.5, "Vzz_axis": "along c", "contact_hyperfine_field_T": null}}, "mean_isomer_shift_mm_per_s": 0.17}, "ground_state": {"method": "r²SCAN", "program": "dft", "energy_above_hull_meV_per_atom": 76, "magnetic_order": "antiferromagnetic"}, "notes_on_the_results": {"notes": ["The parameters are for atoms at rest. Velocities are for the γ ray of 73 keV. The splitting has the sign of eQVzz, for the ground level's tabulated quadrupole moment Q of +751 mb (Stone, IAEA, INDC(NDS)-0833, 2021). A site's number counts its element's sites in the structure's order.", "At Ir1 the calculation gives a contact hyperfine field of size 3.8 T.", "At Ir2, a coarser mesh of k-points changes the quadrupole splitting by 0.07 mm/s.", "At Ir2 the calculation gives a contact hyperfine field of size 3.1 T.", "At Ir3 the quadrupole splitting comes out as 0.30 mm/s in size. That isn't given as a value, since a coarser mesh of k-points changes it by 0.11 mm/s.", "At Ir3 the calculation gives a contact hyperfine field of size 33.2 T.", "At Ir4, a coarser mesh of k-points changes the quadrupole splitting by 0.02 mm/s.", "At Ir4 the calculation gives a contact hyperfine field of size 5.3 T.", "At Ir5, a coarser mesh of k-points changes the quadrupole splitting by 0.04 mm/s.", "At Ir5 the calculation gives a contact hyperfine field of size 8.0 T.", "By Löwdin's projections in the DFT code, Ir1's d orbitals hold 7.90 electrons, and dxy + dx²−y² − (dxz + dyz)/2 − dz² is −0.02, with z along the axis of Vzz; Ir2's d orbitals hold 7.91 electrons, and dxy + dx²−y² − (dxz + dyz)/2 − dz² is −0.14, with z along the axis of Vzz; Ir5's d orbitals hold 7.87 electrons, and dxy + dx²−y² − (dxz + dyz)/2 − dz² is −0.04, with z along the axis of Vzz. These counts move charge from anions to cations, so they compare only between sites with like neighbours, and to about 0.03 electron. A positive imbalance makes Vzz more positive, but uneven p orbitals, which aren't counted, often outweigh it.", "The isomer shift is against Ir metal, from the density at the nucleus by a straight line that is fitted to the measured shifts of 7 sites. So few sites make the known error itself unsure, and five of them are complex ions, which we calculated in salts of our own choice.", "The remaining notes are on the crystal's structure and ground state.", "Another structure of this formula, one from Alexandria in space group P2/m, lies 58 meV per atom below the crystal."]}, "run_times": {"this_property": ["r²SCAN single point with electric field gradients, 3 runs (12 atoms, 1,134 k-points, spin-polarised): 63 s to 6.5 min each on 16 vCPUs, summing to 10 min.", "r²SCAN search for the lowest filling of the orbitals with electric field gradients (12 atoms, 1,134 k-points, spin-polarised): 3.9 min on 16 vCPUs (Intel Xeon).", "r²SCAN single point with electric field gradients on a coarser k-mesh as a check (12 atoms, 540 k-points, spin-polarised): 53 s on 16 vCPUs (Intel Xeon).", "r²SCAN single point (12 atoms, 540 k-points, spin-polarised): 89 s on 16 vCPUs (AMD EPYC).", "Together these used 4.4 vCPU-hours."]}}